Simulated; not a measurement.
{"formula": "Lu4Zn5Ge6", "space_group": "Cmc2_1", "property": "electric field gradients and quadrupole couplings", "method": {"name": "r²SCAN", "program": "dft", "known_error": "In our tests on 74 crystals, 83 quadrupole couplings of various elements lay typically 10% from the measured ones, and within 25% four times in five, though small ones can be far off."}, "notes": ["The gradients are for atoms at rest. Vzz is the tensor's principal value of largest size. A coupling is the size of eQVzz/h, for the isotope's tabulated quadrupole moment Q (Stone, IAEA, INDC(NDS)-0833, 2021). A site's number counts its element's sites in the structure's order.", "Spin–orbit coupling is left out, which can move the gradients at and beside Lu. In our tests it moved some heavy elements' by next to nothing, and Bi's in Bi₂Se₃ by over half."], "caution": "Some of these results are doubtful; see the notes after them.", "values": {"sites": {"Lu1": {"Vzz_1e21_V_per_m2": -4.36, "asymmetry": 0.74, "isotope": "175Lu", "quadrupole_coupling_size_MHz": 368, "highest_NQR_line_MHz": 74.2}, "Lu2": {"Vzz_1e21_V_per_m2": 6.19, "asymmetry": 0.06, "isotope": "175Lu", "quadrupole_coupling_size_MHz": 523, "highest_NQR_line_MHz": 112}, "Lu3": {"Vzz_1e21_V_per_m2": -4.77, "asymmetry": 0.2, "isotope": "175Lu", "quadrupole_coupling_size_MHz": 403, "highest_NQR_line_MHz": 86.0}, "Lu4": {"Vzz_1e21_V_per_m2": -6.25, "asymmetry": 0.57, "isotope": "175Lu", "quadrupole_coupling_size_MHz": 527, "highest_NQR_line_MHz": 109}, "Zn1": {"Vzz_1e21_V_per_m2": 3.49, "asymmetry": 0.24, "Vzz_axis": "along a", "isotope": "67Zn", "quadrupole_coupling_size_MHz": 10.3, "highest_NQR_line_MHz": 3.06}, "Zn2": {"Vzz_1e21_V_per_m2": -1.73, "asymmetry": 0.95, "Vzz_axis": "along c", "isotope": "67Zn", "quadrupole_coupling_size_MHz": 5.09, "highest_NQR_line_MHz": 1.36}, "Zn3": {"Vzz_1e21_V_per_m2": 4.0, "asymmetry": 0.07, "Vzz_axis": "at 89° to its shortest bond (to Ge)", "isotope": "67Zn", "quadrupole_coupling_size_MHz": 11.8, "highest_NQR_line_MHz": 3.54}, "Zn4": {"Vzz_1e21_V_per_m2": 4.01, "asymmetry": 0.18, "Vzz_axis": "at 86° to its shortest bond (to Ge)", "isotope": "67Zn", "quadrupole_coupling_size_MHz": 11.8, "highest_NQR_line_MHz": 3.52}, "Zn5": {"Vzz_1e21_V_per_m2": 3.02, "asymmetry": 0.71, "Vzz_axis": "at 80° to its shortest bond (to Ge)", "isotope": "67Zn", "quadrupole_coupling_size_MHz": 8.92, "highest_NQR_line_MHz": 2.47}, "Ge1": {"Vzz_1e21_V_per_m2": -7.51, "asymmetry": 0.55, "isotope": "73Ge", "quadrupole_coupling_size_MHz": 35.6, "highest_NQR_line_MHz": 5.78}, "Ge2": {"Vzz_1e21_V_per_m2": 3.16, "asymmetry": 0.66, "isotope": "73Ge", "quadrupole_coupling_size_MHz": 15.0, "highest_NQR_line_MHz": 2.4}, "Ge3": {"Vzz_1e21_V_per_m2": 3.88, "asymmetry": 0.15, "isotope": "73Ge", "quadrupole_coupling_size_MHz": 18.4, "highest_NQR_line_MHz": 3.06}, "Ge4": {"Vzz_1e21_V_per_m2": 8.57, "asymmetry": 0.73, "isotope": "73Ge", "quadrupole_coupling_size_MHz": 40.6, "highest_NQR_line_MHz": 6.47}, "Ge5": {"Vzz_1e21_V_per_m2": 4.75, "asymmetry": 0.21, "isotope": "73Ge", "quadrupole_coupling_size_MHz": 22.5, "highest_NQR_line_MHz": 3.74}, "Ge6": {"Vzz_1e21_V_per_m2": -6.67, "asymmetry": 0.81, "isotope": "73Ge", "quadrupole_coupling_size_MHz": 31.6, "highest_NQR_line_MHz": 4.97}}}, "structure": {"cell": {"a": 4.153, "b": 18.239, "c": 15.023}, "sites": [["Lu", "4a", 0, 0.0157, 0], ["Lu", "4a", 0, 0.032, 0.263], ["Lu", "4a", 0, 0.1678, 0.8034], ["Lu", "4a", 0, 0.1751, 0.4438], ["Zn", "4a", 0, 0.151, 0.1262], ["Zn", "4a", 0, 0.3002, 0.1241], ["Zn", "4a", 0, 0.3453, 0.7714], ["Zn", "4a", 0, 0.35, 0.4812], ["Zn", "4a", 0, 0.4344, 0.1847], ["Ge", "4a", 0, 0.1139, 0.6168], ["Ge", "4a", 0, 0.2238, 0.985], ["Ge", "4a", 0, 0.2283, 0.2655], ["Ge", "4a", 0, 0.4307, 0.9057], ["Ge", "4a", 0, 0.4344, 0.6282], ["Ge", "4a", 0, 0.4395, 0.3538]], "relaxed_in": "r²SCAN", "starting_structure": "a measured one from the Crystallography Open Database"}, "ground_state": {"method": "r²SCAN", "program": "dft", "energy_above_hull_meV_per_atom": 0, "magnetic_order": "none"}, "notes_on_the_results": {"notes": ["At Lu1, Lu2, Lu3, Lu4, Ge1, Ge2, Ge3, Ge4, Ge5 and Ge6, a coarser mesh of k-points may change the gradient by up to a quarter, or by 0.04 × 10²¹ V/m² where it is small.", "Where the asymmetry is near 1, Vzz's sign and axis say little.", "The remaining notes are on the crystal's structure and ground state.", "The ground state's bands, in r²SCAN, touch or overlap only slightly, and that functional can close a real gap."]}, "run_times": {"this_property": ["r²SCAN single point with electric field gradients, 2 runs (30 atoms): 1.7 min (120 k-points) and 3.0 min (180 k-points) on 16 vCPUs (Intel Xeon)."]}}